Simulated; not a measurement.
{"formula": "Cs3AuSn4", "space_group": "Pmmn", "property": "Mössbauer parameters", "of": {"nucleus": "197Au"}, "method": {"name": "r²SCAN", "program": "dft", "known_error": "Those of linear gold(I) were 11 to 38% too small, and those of square-planar gold(III) up to 1.9 mm/s off, most of all where the measured one is near zero."}, "notes": ["Spin–orbit coupling is left out, which can move the gradients at and beside Au and Sn. In our tests it moved some heavy elements' by next to nothing, and Bi's in Bi₂Se₃ by over half.", "The line was fitted to shifts from −1.47 to +2.45 mm/s, so one outside that range may be further off.", "The remaining notes are on the crystal's structure and ground state.", "In an intermetallic compound, boride, carbide or silicide of a transition metal, the gap in r²SCAN can be too wide as well as too narrow."], "structure": {"origin_choice": 2, "cell": {"a": 7.584, "b": 13.907, "c": 6.654}, "sites": [["Cs", "2a", 0.25, 0.25, 0.0516], ["Cs", "4e", 0.25, 0.01, 0.6642], ["Au", "2b", 0.25, 0.75, 0.8121], ["Sn", "4e", 0.25, 0.639, 0.164], ["Sn", "4f", 0.5461, 0.25, 0.5407]], "relaxed_in": "r²SCAN", "starting_structure": "a calculated one from the Alexandria database"}, "values": {"sites": {"Au": {"isomer_shift_mm_per_s": null, "quadrupole_splitting_mm_per_s": -4.36, "Vzz_1e21_V_per_m2": -41.0, "asymmetry": 0.12, "Vzz_axis": "along c"}}}, "ground_state": {"method": "r²SCAN", "program": "dft", "energy_above_hull_meV_per_atom": 0, "magnetic_order": "none"}, "notes_on_the_results": {"notes": ["The parameters are for atoms at rest. Velocities are for the γ ray of 77.3 keV. The splitting has the sign of eQVzz, for the ground level's tabulated quadrupole moment Q of +547 mb (Stone, IAEA, INDC(NDS)-0833, 2021).", "At Au the isomer shift comes out as +3.58 mm/s.", "By Löwdin's projections in the DFT code, Au's d orbitals hold 9.69 electrons, and dxy + dx²−y² − (dxz + dyz)/2 − dz² is +0.09, with z along the axis of Vzz. These counts move charge from anions to cations, so they compare only between sites with like neighbours, and to about 0.03 electron. A positive imbalance makes Vzz more positive, but uneven p orbitals, which aren't counted, often outweigh it.", "The isomer shift is against a source in Pt, from the density at the nucleus by a straight line that is fitted to the measured shifts of 12 sites. It misses those by nearly a fifth of their range, so the shift isn't given as a value."]}, "run_times": {"this_property": ["r²SCAN single point with electric field gradients (16 atoms, 72 k-points): 50 s on 4 vCPUs (Intel Xeon).", "r²SCAN single point (16 atoms, 72 k-points): 69 s on 4 vCPUs (Intel Xeon).", "Together these used 7.9 vCPU-minutes."]}}